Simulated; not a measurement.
{"formula": "ZnSiN2", "space_group": "Pna2_1", "property": "refractive index and optical absorption", "method": {"name": "r²SCAN by independent particles, moved to HSE06's gap, without excitons, local fields, phonons or spin–orbit coupling", "program": "dft", "known_error": "In our tests on 54 crystals with direct gaps over 1.2 eV, it missed the refractive index measured below the gap by 3% on average, while Abbe numbers were about a quarter too high, and absorption near the edge was often only half the measured."}, "notes": ["The remaining notes are on the crystal's structure and ground state.", "The gap in r²SCAN is typically 20 to 30% too narrow, by our tests."], "structure": {"cell": {"a": 5.235, "b": 6.254, "c": 5.022}, "sites": [["Zn", "4a", 0.0837, 0.1245, 0], ["Si", "4a", 0.0727, 0.6251, 0.0009], ["N", "4a", 0.0555, 0.5988, 0.3468], ["N", "4a", 0.1077, 0.1519, 0.4055]], "relaxed_in": "r²SCAN", "starting_structure": "a calculated one from the Materials Project"}, "values": {"refractive_index_at_long_wavelengths": 2.1, "electronic_permittivity": 4.42, "refractive_index_at_589_nm": 2.14, "refractive_index_at_589_nm_by_polarisation": {"along a": 2.12, "along b": 2.14, "along c": 2.15}, "birefringence_at_long_wavelengths": 0.031, "birefringence_at_589_nm": 0.034, "abbe_number": 43, "onset_of_direct_absorption_at_1_per_μm_eV": 5.25, "onset_above_band_gap_eV": 0.39, "onset_of_direct_absorption_at_10_per_μm_eV": 6.06, "direct_absorption_at_589_nm_per_μm": 0, "efficiency_of_an_ideal_solar_cell_0.5_μm_thick_by_direct_absorption_percent": 0.0}, "measured": ["Measured on ZnSiN2 (Pna21): refractive index 2.18 (film, at 676.4 nm, in the basal plane, TM guided mode, assumed to be n_y).", "Measured on ZnSiN2 (Pna21): refractive index 2.179 (film, at 676.4 nm, in the basal plane, TE min guided mode, assumed to be n_x).", "Measured on ZnSiN2 (Pna21): refractive index 2.205 (film, at 676.4 nm, along c, TE max guided mode, assumed to be n_z)."], "ground_state": {"method": "r²SCAN", "program": "dft", "energy_above_hull_meV_per_atom": 0, "magnetic_order": "none"}, "notes_on_the_results": {"notes": ["Every transition is moved up by 1.01 eV, which makes the least direct gap 5.17 eV, as in HSE06. The band gap in HSE06 is 4.86 eV, and without phonons nothing is absorbed between the two.", "The transition across r²SCAN's least direct gap, at Γ, is allowed: its Kane energy 2|p|²/m is 2.3 eV, as a mean over polarisations (6.9 along a, 0.00 along b and 0.00 along c). Another strong transition lies only 0.10 eV higher, and isn't counted.", "Some polarisation reaches 1 per μm at 5.18 eV, and at 5.28 eV all of them do, a spread of 0.10 eV. By axis, it is first reached at 5.18 eV along a, 5.28 eV along b and 5.27 eV along c.", "Up to 12 eV, the mean ε₂, smoothed, has a peak of 6.7 at 8.8 eV.", "The onsets share the error of HSE06's gap. In our tests on crystals other than halides to which it gave 4 to 6 eV, HSE06 missed 14 measured band gaps by 0.4 eV on average, nearly always too narrow, and 28 edges of absorption by as much, either way."]}, "run_times": {"this_property": ["HSE06 single point with band energies (16 atoms, 36 k-points, bands at 4 k-points): 45 s on 16 vCPUs (Intel Xeon).", "r²SCAN single point with independent-particle optics, 2 runs (16 atoms, 96 k-points): 18 s (1 k-point for the optics, 26 empty bands) and 5.6 min (40 empty bands) on 4 vCPUs (Intel Xeon).", "Together these used 36 vCPU-minutes."]}}